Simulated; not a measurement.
{"material": "amorphous Zr₅₇Si₃₅Al₈", "family": "amorphous metals", "design": {"base": "Zr", "second": "Si", "second_percent": 35, "third": "Al", "third_percent": 8, "fourth": null, "fourth_percent": 0}, "nominal_atomic_percent": {"Al": 8.0, "Si": 35.0, "Zr": 57.0}, "method": "One cell of this glass, which learned potentials quenched from the melt and DFT then relaxed. One cell's values scatter about the glass's. So fast a quench leaves more disorder than a real glass has, and the composition may really crystallise or unmix. VASP then calculated the cells in r²SCAN at one k-point, without spin. A cell counts as relaxed if no force is over 0.15 eV/Å. For the moduli, our DFT code relaxed the atoms of this cell further, to a tolerance of 0.01 eV/Å, in r²SCAN at one k-point, at VASP's volume and with spin treated as in VASP. No atom moved by more than 0.07 Å. Our DFT code then relaxed the atoms again under each of six strains, at ±1%. A cell gives no moduli if an atom then moves by over 0.15 Å. One k-point is coarse for a metal, so a finer mesh could move the moduli either way. The moduli are Voigt's averages, an upper bound. Neighbours are counted within the mean of their solid-angle shells, and their means are over the atoms. The mean bond length averages each kind of bond's median. The formation energy is from the elements' crystals and molecules, whose runs had their own cutoff and k-meshes, with no correction.", "check_against_measurements": {"summary": "Against measurements on amorphous metals, this method's mean error, and its root-mean-square error in a change, were: density 3% high and 9% (31 cases); Young's modulus 9% low and 17% (58 cases, and 2 with no value). Over amorphous materials of all sorts, they were 1% high and 2% for 50 bond lengths, and 1% high and 13% for 53 coordination numbers. No formation energy or thermal conductivity was compared. Magnetisations were compared almost only for alloys rich in Fe, Co and Ni. The spins start parallel, so a dilute alloy can keep a moment here and really be no ferromagnet, as Co₄₅Y₅₅ did, with 0.12 T. Moduli for which DFT relaxed the atoms under strain, as here, weren't compared with measurements. In those that were, a learned potential proposed how the atoms shift, which relaxes them less fully, and so gives stiffer values. So this record's method is probably further below measured moduli, on average, than that comparison shows.", "properties": {"density": {"bar": "missed, with an error in a change of 9%, against a bar of 5.5% and 80% for predicting no change", "least_change_taken_as_resolved": "10%"}, "Young's modulus": {"bar": "unchecked", "least_change_taken_as_resolved": "22%"}}}, "atoms_in_the_cell": {"Al": 8, "Si": 35, "Zr": 57}, "density_g_per_cm3": 5.562, "youngs_modulus_gpa": 125.598, "mean_coordination": 11.74, "mean_bond_length_angstrom": 2.999, "formation_energy_ev_per_atom": -0.608, "bulk_modulus_gpa": 119.609, "shear_modulus_gpa": 47.396, "failures": [], "structure_from_the_learned_potential": {"cubic_cell_side_angstrom": 12.415, "positions_angstrom": {"Al": [[10.894, 10.11, 12.042], [8.981, 9.154, 1.125], [1.128, 6.252, 4.877], [8.982, 6.294, 0.057], [3.798, 8.664, 1.259], [6.573, 4.66, 7.26], [9.805, 3.837, 11.445], [9.66, 3.598, 8.574]], "Si": [[8.802, 12.244, 6.13], [2.278, 4.146, 8.796], [12.206, 4.865, 11.882], [6.465, 9.802, 9.805], [3.886, 10.98, 0.345], [4.77, 0.707, 3.596], [10.279, 2.132, 3.127], [4.795, 0.977, 7.663], [2.155, 7.104, 12.303], [7.787, 4.868, 1.852], [12.108, 7.335, 7.804], [6.955, 12.322, 8.679], [3.622, 7.815, 8.286], [0.199, 12.061, 1.116], [6.325, 7.524, 10.861], [7.535, 11.527, 1.739], [11.611, 6.882, 3.017], [10.244, 10.563, 9.43], [6.391, 8.034, 3.593], [1.379, 11.061, 8.138], [6.483, 6.306, 5.512], [3.902, 5.584, 0.958], [10.246, 12.079, 4.262], [4.369, 2.149, 11.346], [3.093, 9.783, 4.576], [0.133, 0.879, 7.74], [10.068, 1.35, 11.355], [10.659, 5.297, 4.816], [8.045, 8.128, 5.786], [2.927, 4.38, 4.307], [2.568, 1.725, 4.181], [2.367, 11.091, 10.32], [0.732, 10.413, 4.712], [6.174, 2.775, 2.62], [10.172, 8.5, 8.201]], "Zr": [[6.313, 9.857, 0.092], [5.891, 4.033, 0.051], [1.725, 8.59, 6.58], [0.098, 9.145, 9.796], [10.027, 12.241, 1.49], [6.063, 11.883, 5.842], [12.257, 2.919, 9.761], [2.52, 1.215, 9.162], [8.314, 10.142, 4.029], [10.661, 6.105, 9.849], [10.605, 2.116, 5.978], [8.879, 6.936, 3.317], [5.309, 10.502, 3.05], [3.907, 8.858, 10.786], [4.987, 12.102, 10.523], [3.685, 7.255, 3.77], [11.041, 8.163, 5.393], [8.462, 2.31, 1.057], [6.282, 7.105, 1.031], [4.994, 2.75, 5.373], [7.702, 0.874, 3.819], [2.71, 12.113, 5.942], [0.193, 0.59, 3.801], [11.387, 9.904, 2.672], [1.361, 8.394, 2.883], [9.147, 5.979, 6.98], [8.33, 11.593, 11.109], [12.182, 12.207, 10.518], [2.388, 3.976, 11.591], [1.329, 6.46, 9.742], [4.888, 3.346, 8.977], [0.237, 3.561, 3.976], [5.244, 8.932, 5.885], [8.13, 10.083, 7.611], [1.819, 2.75, 6.527], [3.694, 5.646, 6.704], [6.342, 7.403, 8.183], [1.345, 5.355, 1.955], [7.558, 5.21, 10.011], [9.743, 0.654, 8.635], [2.502, 11.603, 2.591], [7.407, 2.064, 10.402], [11.345, 11.003, 6.746], [12.061, 2.357, 0.768], [7.558, 2.123, 7.1], [1.333, 9.829, 0.092], [8.16, 3.912, 4.44], [5.552, 0.676, 0.915], [5.444, 5.205, 3.287], [3.444, 2.85, 1.941], [12.257, 4.838, 7.126], [11.65, 7.443, 0.31], [4.309, 10.581, 8.148], [8.809, 8.471, 10.591], [4.273, 5.908, 10.275], [2.269, 0.713, 12.201], [10.539, 4.687, 1.918]]}}, "structure_relaxed_by_dft": {"cubic_cell_side_angstrom": 12.408, "positions_angstrom": {"Al": [[10.919, 10.116, 12.038], [8.996, 9.167, 1.127], [1.066, 6.274, 4.918], [8.966, 6.303, 0.056], [3.801, 8.59, 1.208], [6.605, 4.62, 7.209], [9.811, 3.831, 11.434], [9.583, 3.599, 8.544]], "Si": [[8.764, 12.199, 6.081], [2.284, 4.085, 8.842], [12.175, 4.861, 11.89], [6.396, 9.753, 9.785], [3.893, 10.968, 0.336], [4.846, 0.758, 3.487], [10.313, 2.142, 3.121], [4.618, 0.924, 7.538], [2.163, 7.029, 12.216], [7.797, 4.903, 1.872], [12.098, 7.28, 7.781], [6.976, 0.027, 8.695], [3.648, 7.754, 8.265], [0.192, 11.979, 1.095], [6.297, 7.491, 10.824], [7.51, 11.479, 1.735], [11.638, 7.023, 2.991], [10.242, 10.561, 9.449], [6.385, 8.012, 3.539], [1.289, 11.069, 8.207], [6.796, 6.271, 5.457], [3.887, 5.592, 0.947], [10.26, 11.978, 4.252], [4.375, 2.153, 11.302], [3.253, 10.002, 4.849], [0.134, 0.911, 7.805], [10.065, 1.345, 11.392], [10.755, 5.444, 4.772], [8.167, 8.183, 5.821], [2.916, 4.403, 4.266], [2.547, 1.763, 4.149], [2.381, 11.075, 10.353], [0.714, 10.441, 4.743], [6.193, 2.789, 2.618], [10.172, 8.54, 8.162]], "Zr": [[6.305, 9.803, 0.07], [5.914, 4.031, 0.065], [1.707, 8.617, 6.627], [0.103, 9.127, 9.779], [9.974, 12.255, 1.48], [5.961, 11.778, 5.773], [12.227, 2.925, 9.805], [2.508, 1.226, 9.231], [8.268, 10.132, 4.004], [10.654, 6.088, 9.841], [10.61, 1.954, 5.971], [8.907, 6.969, 3.328], [5.272, 10.456, 2.987], [3.904, 8.799, 10.768], [4.995, 12.072, 10.448], [3.605, 7.387, 3.843], [11.06, 8.247, 5.431], [8.473, 2.375, 1.065], [6.253, 7.06, 1.001], [4.96, 2.745, 5.311], [7.723, 0.894, 3.826], [2.346, 12.279, 6.065], [0.188, 0.578, 3.699], [11.396, 9.88, 2.665], [1.464, 8.486, 2.94], [9.213, 6.031, 7.001], [8.274, 11.556, 11.068], [12.182, 12.187, 10.522], [2.336, 3.917, 11.624], [1.328, 6.407, 9.684], [4.872, 3.252, 8.847], [0.244, 3.58, 4.004], [5.306, 8.693, 5.902], [8.07, 10.137, 7.654], [1.873, 2.781, 6.541], [3.594, 5.574, 6.708], [6.422, 7.374, 8.166], [1.363, 5.41, 1.99], [7.544, 5.198, 10.019], [9.744, 0.668, 8.648], [2.565, 11.648, 2.659], [7.413, 2.084, 10.462], [11.315, 11.041, 6.779], [12.03, 2.341, 0.783], [7.512, 2.048, 7.012], [1.361, 9.76, 0.091], [8.316, 3.936, 4.431], [5.598, 0.673, 0.858], [5.451, 5.256, 3.359], [3.48, 2.877, 1.939], [12.096, 4.739, 7.125], [11.635, 7.431, 0.305], [4.093, 10.524, 8.068], [8.787, 8.456, 10.578], [4.312, 5.794, 10.242], [2.275, 0.712, 12.238], [10.58, 4.74, 1.931]]}}, "run_times": ["tight r²SCAN relaxation in our DFT code, 6 runs (100 atoms): 16 to 31 s each on 16 vCPUs (AMD EPYC, Intel Xeon).", "r²SCAN relaxations in our DFT code at a strain of each sign, 27 runs (100 atoms): 31 to 164 s each on 16 vCPUs (AMD EPYC, Intel Xeon)."]}